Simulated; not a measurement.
{"formula": "Y2W3O12", "space_group": "Pbcn", "property": "point defect", "of": {"defect": "W on Y's site"}, "method": {"name": "HSE06 supercell at one k-point, with the atoms held where r²SCAN left them after a search in PBEsol, and corrected for its size", "program": "VASP 6.6.1, with our DFT code for the band gap and the permittivities, and pydefect 0.10.1 for the correction", "known_error": "This sort of defect wasn't checked systematically, but donors' levels deeper than 0.1 eV were 0.3 eV from measured ones on average, and anion vacancies' 0.5 eV."}, "notes": ["Charges from +3 to −3 were calculated, in a supercell of 68 atoms whose images lie 10.1 Å apart. There, at one mean-value k-point, away from Γ, VASP relaxed 25 defect structures with PBEsol, and then, with r²SCAN, the best at each charge that the defect held. A relaxation stops, often at its first step in the second functional, once it is predicted to gain under 4 meV more in the first or 8 meV in the second, and that gain is counted. One that runs out of steps may have up to 50 meV left. The size correction (after Kumagai and Oba) uses a static permittivity of 5.9 to 6.3 by axis.", "Where W has a partly filled d or f shell, its levels are less sure, since its structures and spins are r²SCAN's, and a hybrid too can misplace such a shell.", "Each charge's spin was chosen in PBEsol, at a k-point that splits degenerate levels, so a higher one may be the true one. Places off the site weren't searched at a charge of +3, and so small an ion may lie lower at one. Only the nearest neighbours are listed, so longer bonds may be left out.", "In such a compound of W, HSE06's gap may be too wide as well as too narrow, and the levels' depths err with it.", "The remaining notes are on the crystal's structure and ground state.", "A real form can lie above another if it is made at high pressure or temperature. DFT can also misrank two forms, as r²SCAN puts rutile above anatase, and hcp Co above bcc.", "In a wide-gap oxide of Ti, V, Nb, Ta, Mo or W, the gap in r²SCAN is typically 0 to 15% below the measured edge of absorption, by our tests."], "caution": "Some of these results are doubtful; see the notes after them.", "structure": {"cell": {"a": 14.05, "b": 10.05, "c": 10.158}, "sites": [["Y", "8d", 0.1179, 0.2508, 0.032], ["W", "4c", 0, 0.5256, 0.25], ["W", "8d", 0.143, 0.1085, 0.3844], ["O", "8d", 0.0329, 0.1802, 0.431], ["O", "8d", 0.0616, 0.3727, 0.8646], ["O", "8d", 0.0831, 0.4232, 0.1662], ["O", "8d", 0.139, 0.0658, 0.9121], ["O", "8d", 0.1627, 0.1394, 0.2145], ["O", "8d", 0.236, 0.18, 0.4794]], "relaxed_in": "r²SCAN", "starting_structure": "a calculated one from the Materials Project"}, "values": {"host_band_gap_eV": 6.16, "stable_charges": null, "transition_levels": [{"charges": "+3/+2", "above_valence_band_eV": 1.71, "below_conduction_band_eV": 4.45}, {"charges": "+2/+1", "above_valence_band_eV": 2.79, "below_conduction_band_eV": 3.37}, {"charges": "+1/0", "above_valence_band_eV": 3.81, "below_conduction_band_eV": 2.35}, {"charges": "0/-1", "above_valence_band_eV": null, "below_conduction_band_eV": null}]}, "ground_state": {"method": "r²SCAN", "program": "our DFT code", "energy_above_hull_meV_per_atom": 17, "magnetic_order": "none"}, "notes_on_the_results": {"notes": ["VASP then ran HSE06 on six of the defect's structures and on the perfect cell, with the atoms held. Those are the states that were stable in r²SCAN or might become so, and the hybrid hasn't tested any other charge. The valence-band top is the perfect cell's highest level, moved by r²SCAN's step from its k-point to the true top, and the gap of 6.2 eV is HSE06's by our DFT code. These values leave out spin–orbit coupling, which narrows the ground state's gap by 0.02 eV.", "The study in r²SCAN has these doubts. At a charge of −1, but for the move of the conduction-band bottom to HSE06's, electrons are bound hardly more deeply than in the perfect crystal, if at all, and may lie on the host. So that charge isn't counted. Whether a charge more negative than 0 is stable isn't known, since that turns on an energy that this method can't give. The hybrid ran only on its structures, so a level beside a charge of −1 isn't settled here either.", "As the Fermi level rises through the gap, the defect's charge seems to go from +3 to +2, then +1, then 0, then −1. (+3/+2) lies 1.71 eV above the valence-band top and 4.45 eV below the conduction-band bottom. (+2/+1) lies 2.79 eV above the valence-band top and 3.37 eV below the conduction-band bottom. (+1/0) lies 3.81 eV above the valence-band top and 2.35 eV below the conduction-band bottom. (0/−1) isn't settled, and came out 6.05 eV above the valence-band top and 0.11 eV below the conduction-band bottom.", "Counting from the valence-band top, the study from r²SCAN's energies, in the same gap, has (+3/+2) at 1.94 eV; (+2/+1) at 2.89 eV; (+1/0) at 3.83 eV; (0/−1) at 5.75 eV. Not all of that study's levels are settled.", "At a charge of +3, it has 6 O at 1.88 to 1.95 Å, where Y had 6 O at 2.23 to 2.27 Å. At a charge of +2, with one unpaired electron and 80% of the atoms' spin on one W, it has 6 O at 1.91 to 1.99 Å, where Y had 6 O at 2.23 to 2.27 Å. At a charge of +1, with two unpaired electrons and 79% of the atoms' spin on one W, it has 6 O at 1.98 to 2.02 Å, where Y had 6 O at 2.23 to 2.27 Å. At a charge of 0, with three unpaired electrons and 72% of the atoms' spin on one W, it has 6 O at 2.05 Å, where Y had 6 O at 2.23 to 2.27 Å. At a charge of −1, with two unpaired electrons and 76% of the atoms' spin on one W, it has 6 O at 2.04 Å, where Y had 6 O at 2.23 to 2.27 Å.", "The remaining notes are on the crystal's structure and ground state.", "The crystal lies 17 meV per atom above another structure of this formula, one built by analogy in space group C2/c."]}, "run_times": {"this_property": ["Our DFT code, r²SCAN single point (68 atoms, 8 k-points): 15 s on 16 vCPUs (AMD EPYC).", "Our DFT code, HSE06 single point with band energies (68 atoms, 4 k-points, bands at 3 k-points): 12 min on 32 vCPUs (AMD EPYC).", "Our DFT code, r²SCAN single point with band energies (68 atoms, 18 k-points, bands at 4 k-points): 21 s on 16 vCPUs (AMD EPYC).", "Our DFT code, r²SCAN DFPT Γ-point phonons, permittivity and Born charges with their ground state (68 atoms, 8 k-points, further k-points of its own for the field's response): 7.8 min on 16 vCPUs (AMD EPYC).", "pydefect, finite-size charge corrections, 33 runs: 2 to 4 s each on 4 vCPUs (Intel Xeon), summing to 95 s.", "Its runs, timed or not, include those on the perfect crystal, and the semilocal search for the defect's structures."]}}